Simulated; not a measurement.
{"material": "MoSSe (Se–Mo–S from the bottom) on MoSSe (S–Mo–Se from the bottom), antiparallel", "series": ["One layer on MoSSe (S–Mo–Se from the bottom), antiparallel, on a common lattice: the upper layer changes", "MoSSe (Se–Mo–S from the bottom) on one layer, antiparallel, on a common lattice: the lower layer changes", "Bilayers of one compound, trigonal prismatic (H), with a centre of inversion: the compound changes"], "method": "Plane-wave PAW DFT in VASP, with static nuclei and a dipole correction, for a free-standing stack. It's relaxed in r²SCAN+rVV10 at 380 eV and 12×12 k-points, and again in each of rev-vdW-DF2, optB86b-vdW and LDA, on that method's own lattice. The lattice is the lone layer's. HSE06-D3(BJ) gives single points on the r²SCAN+rVV10 structures, at 350 eV and 9×9 k-points. Levels are generalised Kohn–Sham ones, on the mesh and the lines of symmetry, or for HSE06 on its mesh and at the main method's edges and valleys. Spin–orbit coupling is left out unless it's named, and starts with spin were tried in r²SCAN+rVV10. Each layer's type of structure is assumed, and it may never have been made in that form. The whole upper layer is shifted along the cell's long diagonal, and at each shift only its mean place in the plane is held. Each stacking keeps its symmetry, which in the hollows is threefold. Barriers and stresses are read from a Fourier series through those energies and slopes. Real bilayers switch by moving their walls, so the barrier gives no coercive field. The FFT grids are set by hand, so that compared runs share them, and VASP warns wherever one is under its accurate size.", "definitions": "In the eclipsed stacking the facing anions lie over each other, and the hollow ones are a third and two thirds of the cell's long diagonal from it. A stacking's letters are its planes' sites from the bottom, with capitals for the anions and a space between layers. Two layers are parallel if the sites run the same way from the first plane of each to its second. The binding energy is against the layers alone on the same lattice, per area of one interface, and a spacing is between the facing planes of atoms.", "known_errors": ["Against measurements, r²SCAN+rVV10's mean absolute error, as a share of their mean, is 16% for the steps of BN's and four dichalcogenides' parallel stacks of 2 to 6 layers (chiefly Wang et al., arXiv:2108.07659, and Cao et al., arXiv:2407.20303; 14 values, mostly too low; 18% in changes between like cases, with 13 of 16 the right way; mark met); 2.8% for a BN bilayer's steps up to 1.7 GPa (arXiv:2609.30491; 5 values, mostly too high; 13% in changes between like cases, with 10 of 10 the right way; mark met); 6% for the splittings at K between the layers of WSe₂ (2 values; 36% in changes between like cases, with 1 of 1 the right way; mark met); 7% for bilayers' shear modes (10 values, mostly too low; 29% in changes between like cases, with 4 of 4 the right way; mark met); 6% for their breathing modes (7 values, mostly too low; 48% in changes between like cases, with 5 of 5 the right way; mark met); 51% for a shear wall's width in WS₂ (Weston et al., arXiv:1911.12664, who don't define it; 1 value, too high; mark missed); 0.3% for hexagonal layers' lattice constants, against their bulk crystals' (11 values, mostly too high; 2.2% in changes between like cases, with 53 of 53 the right way; mark met); 1.6% for the distances between layers' middles, against their bulk crystals' (13 values, mostly too high; 3.4% in changes between like cases, with 67 of 67 the right way; mark met). The marks are our own, and were set beforehand.", "Barriers and binding energies weren't checked against measurements. In an early sample of these bilayers, the bridge's energy differs from the RPA's by 6% (40 cases, and 30% at worst) in r²SCAN+rVV10, and by 77% (40 cases, mostly above, and 124% at worst) in HSE06-D3(BJ). Neither the RPA nor HSE06-D3(BJ) has its own spacings, on which that energy depends steeply.", "The LDA has no long-range dispersion. Its binding energies in an early sample of bilayers differ from r²SCAN+rVV10's by 34% (144 cases, mostly below, and 50% at worst).", "In an early sample, Quantum ESPRESSO differs from VASP by 7% (47 cases, mostly below, and at worst −9.9 against +1.9 mV) in the step, and 11% (56 cases, mostly below, and 18% at worst) in the bridge's energy. Each such percentage is the sum of the differences' sizes over the sum of the values'. A later case can differ by more than the sample's worst.", "A Janus layer's own step differs between the codes through Quantum ESPRESSO's potentials, which were made for PBE. In one MoSSe layer its step is 11% under VASP's with PseudoDojo's and 5% over with SG15's, while harder potentials move VASP's by under 2%.", "Band edges and gaps weren't checked against measurements. These methods' gaps, HSE06's included, are usually under a free layer's quasiparticle gap."], "layers_from_the_bottom": [{"layer": "MoSSe (S–Mo–Se from the bottom)", "structure": "trigonal prismatic (H)", "r²SCAN+rVV10": {"own_lattice_constant_A": 3.236, "strain_percent": 0.0, "size_of_its_own_step_V": 0.741}}, {"layer": "MoSSe (Se–Mo–S from the bottom)", "structure": "trigonal prismatic (H)", "r²SCAN+rVV10": {"own_lattice_constant_A": 3.236, "strain_percent": 0.0, "size_of_its_own_step_V": 0.741}}], "symmetry": "The pair has a centre of inversion at every shift, so no stacking has a dipole, and it isn't a sliding ferroelectric.", "lattice_constant_A": {"r²SCAN+rVV10": 3.236, "rev-vdW-DF2": 3.228, "optB86b-vdW": 3.225, "LDA": 3.182}, "binding_energy_in_the_lower_hollow_meV_per_A2": {"r²SCAN+rVV10": 21.86, "LDA": 13.64}, "stackings": {"first hollow": {"sites": "AbA BaB", "spacing_A": {"r²SCAN+rVV10": 3.287, "rev-vdW-DF2": 3.189, "optB86b-vdW": 3.2, "LDA": 3.072}, "upward_force_left_on_the_upper_layer_eV_per_A_per_cell": {"HSE06-D3(BJ)": -0.15}, "shear_mode_of_rigid_layers_per_cm": {"r²SCAN+rVV10": 19.0, "optB86b-vdW": 20.3, "LDA": 23.5}, "breathing_mode_of_rigid_layers_per_cm": {"r²SCAN+rVV10": 32.4, "rev-vdW-DF2": 33.8, "optB86b-vdW": 33.3, "LDA": 34.9}, "gap_eV": {"r²SCAN+rVV10": 1.415, "rev-vdW-DF2": 1.251, "rev-vdW-DF2 with spin–orbit coupling": 1.241, "optB86b-vdW": 1.27, "LDA": 1.223, "HSE06": 1.86}, "valence_and_conduction_edges_against_the_vacuum_above_eV": {"r²SCAN+rVV10": [-6.042, -4.627], "rev-vdW-DF2": [-6.071, -4.82], "rev-vdW-DF2 with spin–orbit coupling": [-6.062, -4.82], "optB86b-vdW": [-6.035, -4.765], "LDA": [-6.048, -4.825], "HSE06": [-6.29, -4.431]}, "their_places": {"r²SCAN+rVV10": ["Γ, with 50% and 50% on the layers from the bottom", "0.55 of the way from Γ to K, with 50% and 50% on the layers from the bottom"], "rev-vdW-DF2 with spin–orbit coupling": ["Γ, with 50% and 50% on the layers from the bottom", "0.55 of the way from Γ to K, with 50% and 50% on the layers from the bottom"], "HSE06": ["Γ, with 50% and 50% on the layers from the bottom", "0.55 of the way from Γ to K, with 50% and 50% on the layers from the bottom"]}}, "second hollow": {"sites": "AbA CbC", "energy_over_the_first_hollow_meV_per_cell": {"r²SCAN+rVV10": 23.71, "LDA": 40.45, "HSE06-D3(BJ)": 38.52}, "spacing_A": {"r²SCAN+rVV10": 3.413, "rev-vdW-DF2": 3.336, "optB86b-vdW": 3.349, "LDA": 3.293}, "upward_force_left_on_the_upper_layer_eV_per_A_per_cell": {"HSE06-D3(BJ)": -0.132}, "shear_mode_of_rigid_layers_per_cm": {"r²SCAN+rVV10": 11.7, "optB86b-vdW": 11.5, "LDA": 10.0}, "breathing_mode_of_rigid_layers_per_cm": {"r²SCAN+rVV10": 29.1, "rev-vdW-DF2": 29.4, "optB86b-vdW": 29.2, "LDA": 26.7}, "gap_eV": {"r²SCAN+rVV10": 1.486, "rev-vdW-DF2": 1.352, "rev-vdW-DF2 with spin–orbit coupling": 1.342, "optB86b-vdW": 1.371, "LDA": 1.384, "HSE06": 1.898}, "valence_and_conduction_edges_against_the_vacuum_above_eV": {"r²SCAN+rVV10": [-6.072, -4.586], "rev-vdW-DF2": [-6.111, -4.76], "rev-vdW-DF2 with spin–orbit coupling": [-6.102, -4.76], "optB86b-vdW": [-6.075, -4.704], "LDA": [-6.132, -4.748], "HSE06": [-6.324, -4.426]}, "their_places": {"r²SCAN+rVV10": ["Γ, with 50% and 50% on the layers from the bottom", "K, with 50% and 50% on the layers from the bottom"], "rev-vdW-DF2 with spin–orbit coupling": ["Γ, with 50% and 50% on the layers from the bottom", "0.55 of the way from Γ to K, with 50% and 50% on the layers from the bottom"], "HSE06": ["Γ, with 50% and 50% on the layers from the bottom", "K, with 50% and 50% on the layers from the bottom"]}}, "bridge": {"sites": "midway between the hollows", "energy_over_the_first_hollow_meV_per_cell": {"r²SCAN+rVV10": 23.19, "LDA": 34.26, "HSE06-D3(BJ)": 41.11}, "spacing_A": {"r²SCAN+rVV10": 3.435, "LDA": 3.287}, "upward_force_left_on_the_upper_layer_eV_per_A_per_cell": {"HSE06-D3(BJ)": -0.133}}, "eclipsed": {"sites": "AbA AcA", "energy_over_the_first_hollow_meV_per_cell": {"r²SCAN+rVV10": 68.49, "LDA": 72.39, "HSE06-D3(BJ)": 126.11}, "spacing_A": {"r²SCAN+rVV10": 3.851, "rev-vdW-DF2": 3.762, "optB86b-vdW": 3.768, "LDA": 3.77}, "upward_force_left_on_the_upper_layer_eV_per_A_per_cell": {"HSE06-D3(BJ)": -0.11}}}, "sliding_between_the_hollows": {"methods_agree_on_the_lower_hollow": "yes", "barrier_from_the_lower_hollow_meV_per_cell": {"r²SCAN+rVV10": 26.24, "LDA": 41.38}, "barrier_from_the_lower_hollow_meV_per_A2": {"r²SCAN+rVV10": 2.895, "LDA": 4.721}, "barrier_from_the_higher_hollow_meV_per_cell": {"r²SCAN+rVV10": 2.53, "LDA": 0.94}, "largest_shear_stress_out_of_the_lower_hollow_MPa": {"r²SCAN+rVV10": 595.0, "LDA": 915.0}}, "r²SCAN+rVV10_along_the_long_diagonal": {"shift_from_the_eclipsed_stacking_A": [0.0, 0.934, 1.868, 2.335, 2.802, 3.269, 3.736, 4.67], "energy_meV_per_cell": [68.49, 43.78, 0.0, 10.35, 23.19, 26.06, 23.71, 48.41], "spacing_A": [3.851, 3.618, 3.287, 3.352, 3.435, 3.443, 3.413, 3.649]}, "r²SCAN+rVV10_structure_in_the_first_hollow": {"cell_A": [[2.802, -1.6178, 0.0], [2.802, 1.6178, 0.0], [0.0, 0.0, 24.0]], "fractional_positions": {"S": "0.0000 0.0000 0.2973; 0.3333 0.3333 0.7027", "Mo": "0.3333 0.3333 0.3609; 0.0000 0.0000 0.6391", "Se": "0.0000 0.0000 0.4315; 0.3333 0.3333 0.5685"}}, "run_times": ["r²SCAN+rVV10 relaxation in VASP, 6 runs (3 to 6 atoms): 49 to 721 s each on 8 vCPUs (AMD EPYC, Intel Xeon).", "r²SCAN+rVV10 relaxation in VASP, 6 runs (6 atoms): 170 to 327 s each on 16 vCPUs (AMD EPYC, Intel Xeon).", "r²SCAN+rVV10 single point and bands in VASP, 2 runs (6 atoms): 110 to 122 s each on 16 vCPUs (AMD EPYC).", "r²SCAN+rVV10 single points in VASP, 2 runs (6 atoms): 533 to 578 s each on 8 vCPUs (AMD EPYC).", "rev-vdW-DF2 relaxation in VASP, 10 runs (3 to 6 atoms): 29 to 240 s each on 8 vCPUs (AMD EPYC, Intel Xeon).", "rev-vdW-DF2 single point and bands in VASP, 2 runs (6 atoms): 117 to 124 s each on 8 vCPUs (AMD EPYC).", "rev-vdW-DF2 single point and bands with spin–orbit coupling in VASP, 2 runs (6 atoms): 198 to 275 s each on 16 vCPUs (AMD EPYC).", "rev-vdW-DF2 single points in VASP, 2 runs (6 atoms): 196 to 295 s each on 8 vCPUs (AMD EPYC).", "optB86b-vdW relaxation in VASP, 10 runs (3 to 6 atoms): 31 to 787 s each on 8 vCPUs (AMD EPYC, Intel Xeon).", "optB86b-vdW single point and bands in VASP, 2 runs (6 atoms): 120 to 133 s each on 8 vCPUs (AMD EPYC).", "optB86b-vdW single points in VASP, 2 runs (6 atoms): 186 to 278 s each on 8 vCPUs (AMD EPYC, Intel Xeon).", "LDA relaxation in VASP, 10 runs (3 to 6 atoms): 12 to 352 s each on 8 vCPUs (AMD EPYC, Intel Xeon).", "LDA single point and bands in VASP, 2 runs (6 atoms): 84 to 129 s each on 8 vCPUs (AMD EPYC).", "LDA single points in VASP, 2 runs (6 atoms): 196 to 215 s each on 8 vCPUs (AMD EPYC).", "HSE06-D3(BJ) single point in VASP, 4 runs (6 atoms): 754 to 1,173 s each on 32 vCPUs (AMD EPYC).", "r²SCAN+rVV10 single points with spin in VASP, 2 runs (6 atoms): 655 to 743 s each on 8 vCPUs (AMD EPYC).", "r²SCAN+rVV10 single points of the layers, together and alone, in VASP, 2 runs (6 atoms): 212 to 240 s each on 8 vCPUs (AMD EPYC)."]}